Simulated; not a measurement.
{"formula": "Ir5In2B4", "space_group": "Cm", "property": "optical response and colour of a metal", "method": {"name": "r²SCAN", "program": "dft", "known_error": "In our tests on 21 metals, its reflectance near 633 nm missed the measured one by 4 percentage points in the median, but by 19 to 28 in copper, TiN and AuAl₂, and in an earlier test by 38 in VN."}, "notes": ["The spectrum is that of independent particles, without local fields or spin–orbit coupling. The free electrons' damping isn't calculated, but taken as 0.1 eV. The transitions between bands are smeared by 0.1 eV, and their lifetimes, which would smooth peaks and dips, are left out.", "A reflectance is a flat surface's at normal incidence, and the colour is that of its mirror reflection in daylight. They and ε are means over polarisations. The film is free-standing and has that mean ε, and the sunlight is AM1.5G. The sphere is far smaller than the wavelength, and a value for a range is a mean over photon energy.", "The lowest plasmon is taken as the first energy at which ε₁ rises through zero with an ε₂ under 2, or under 5 if that zero is sharp. The strongest peak of energy loss can lie far higher. Over 8 eV ε₁ often grazes zero, so the plasmon can be many eV wide, and another zero could have counted. Its energy hasn't been tested against measurement."], "structure": {"cell": {"a": 5.492, "b": 9.516, "c": 6.191, "beta": 114.51}, "sites": [["Ir", "2a", 0, 0, 0], ["Ir", "4b", 0.0905, 0.2603, 0.4911], ["Ir", "4b", 0.3437, 0.2185, 0.985], ["In", "2a", 0.4452, 0, 0.7207], ["In", "2a", 0.7027, 0, 0.2639], ["B", "4b", 0.2025, 0.1548, 0.2544], ["B", "4b", 0.4483, 0.3476, 0.7312]], "relaxed_in": "r²SCAN", "starting_structure": "a calculated one from the Alexandria database"}, "values": {"unscreened_plasma_energy_of_free_electrons_eV": 2.63, "least_unscreened_plasma_energy_over_polarisations_eV": 2.14, "polarisation_of_plasmon_and_onset": "in the direction in which the crystal conducts best", "lowest_plasmon_eV": 22.66, "interband_onset_eV": null, "reflectance_percent": {"450 nm": 46, "550 nm": 47, "633 nm": 46, "650 nm": 47}, "permittivity_at_633_nm": {"ε1": 10, "ε2": 17}, "interband_ε2": {"0.5 eV": 38, "0.75 eV": 24, "1 eV": 25, "1.25 eV": 20, "1.5 eV": 17, "2 eV": 17, "3 eV": 17, "5 eV": 12}, "colour_CIELAB": {"L*": 74, "a*": -1, "b*": 0, "C*": 1}, "sunlight_absorbed_by_an_opaque_piece_percent": 51, "daylight_through_a_10_nm_film_percent": 24, "width_of_hyperbolic_range_eV": 0.0, "absorption_of_a_small_sphere_in_water_um2_per_um3": {"400 to 700 nm": 10, "700 to 1350 nm": 4.5}, "mean_interband_ε2_from_800_to_2500_nm": 24}, "ground_state": {"method": "r²SCAN", "program": "dft", "energy_above_hull_meV_per_atom": 70, "magnetic_order": "none"}, "notes_on_the_results": {"notes": ["The free electrons' plasma energy is 2.63 eV (3.1 at 41° from c, 2.5 at 17° from a and 2.1 along b). The plasmon is given for light polarised in the direction in which the crystal conducts best. That polarisation's ε₁ first rises through zero at 0.42 eV, but with an ε₂ of 53 that is too damped to count as a plasmon. The lowest zero that is sharp, or has little loss, is the plasmon at 22.66 eV.", "Up to 8 eV, the mean ε₂ of the transitions between bands has a local peak of 38 at 0.5 eV. For light polarised in the direction in which the crystal conducts best, the ε₂ of the transitions between bands is already over 1 at 0.3 eV, the lowest energy that is looked at, so no onset is given. A clear window, in which it stays under 1 just above the plasmon, is looked for only where the plasmon lies under 5 eV.", "At 633 nm, depending on the polarisation, the reflectance runs from 43 to 50%, a contrast of 7 points.", "The absorption of a small sphere of it in water has no strong, clear peak between 0.5 and 5 eV, but rises to 36 μm² per μm³ by 5 eV. The sphere's plasmon needs ε₁ near −3.5 and a small ε₂.", "From 5.55 eV to 7.10 eV, ε₁ is negative for one polarisation and positive for another, and that is the widest of several such stretches. But to count as hyperbolic it has to be larger in size than ε₂ in both, and no such range is 0.05 eV wide. Within that stretch it comes nearest at 6.08 eV, where ε is −1.8 + 9.8i at 28° from a and 2.8 + 10i along b."]}, "run_times": {"this_property": ["r²SCAN single point with independent-particle optics (11 atoms, 448 k-points, 134 bands, k·p interpolation between the k-points): 72 s on 16 vCPUs (AMD EPYC)."]}}